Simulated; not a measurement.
{"formula": "Ag3BiS3", "space_group": "R-3", "property": "orbital make-up of the electronic states", "method": {"name": "r²SCAN, with Löwdin's projections of the states", "program": "our DFT code", "known_error": "In our tests on 61 crystals, our DFT code and VASP agreed within 0.05 eV on a centre and 1 point on a share nine times in ten, but another choice of orbitals often changes a share by 10 to 60% of itself, and typically moves a centre by 0.1 eV, or by 0.3 for an early metal's d and 0.7 for a metal's p."}, "notes": ["Our DFT code projects the states on free atoms' orbitals, made orthogonal by Löwdin's method, and our own script averages over energy, so counts and shares are approximate.", "A shell's centre is the mean energy of the middle 80% of its filled states, over all its element's atoms, and its marks are the means around their 10% and 90% points. Its count includes its share of the bonds, so a formally empty shell has one too.", "Energies are from the valence-band top, and states are counted down to −12 eV, or −17 for Bi 6s, Bi 6p and S 3p. A shell may have gaps between its marks, so its centre is a mean and needn't be a level. Weight in a distant band can pull a mark far out, and the centre too.", "The shares of the highest filled and the lowest empty state are means over any states that are degenerate with them. Those within 0.3 eV can differ, since a flatter band nearby can outweigh that state.", "These states are calculated without spin–orbit coupling, which would split Bi 6p.", "The remaining notes are on the crystal's structure and ground state.", "r²SCAN puts Cu's and Ag's filled d levels too high, so such a compound's gap is typically 0.6 to 1.1 eV too narrow, and can close.", "With spin–orbit coupling a gap in r²SCAN is usually too narrow, so it needn't be nearer the real one than the gap without."], "caution": "Some of these results are doubtful; see the notes after them.", "values": {"filled_shells": {"Ag 4d": {"electrons_per_atom": 9.8, "centre_eV": -3.45, "lower_mark_eV": -4.7, "upper_mark_eV": -1.7}, "Bi 6s": {"electrons_per_atom": 2.0, "centre_eV": -10.32, "lower_mark_eV": -13.9, "upper_mark_eV": -3.3}, "Bi 6p": {"electrons_per_atom": 2.1, "centre_eV": null, "lower_mark_eV": null, "upper_mark_eV": -1.4}, "S 3p": {"electrons_per_atom": 4.9, "centre_eV": -2.81, "lower_mark_eV": -5.2, "upper_mark_eV": -0.5}}, "shares_within_0.3_eV_of_the_valence_band_top_percent": {"S 3p": 66, "Ag 4d": 24, "Bi 6s": 5, "Bi 6p": 1, "the rest": 3}, "shares_within_0.3_eV_of_the_conduction_band_bottom_percent": {"Bi 6p": 35, "S 3p": 16, "Ag 4d": 2, "Bi 6s": 1, "the rest": 46}, "shares_of_the_highest_filled_state_percent": {"S 3p": 68, "Ag 4d": 23, "Bi 6s": 6, "the rest": 3}, "shares_of_the_lowest_empty_state_percent": {"Bi 6p": 36, "S 3p": 16, "Ag 4d": 1, "the rest": 46}}, "structure": {"cell": {"a": 7.264, "c": 20.811}, "sites": [["Ag", "18f", 0.0117, 0.3076, 0.1267], ["Bi", "6c", 0, 0, 0.3329], ["S", "18f", 0.0093, 0.3648, 0.9223]], "relaxed_in": "r²SCAN", "starting_structure": "a calculated one from the Alexandria database"}, "ground_state": {"method": "r²SCAN", "program": "our DFT code", "energy_above_hull_meV_per_atom": 58, "magnetic_order": "none"}, "notes_on_the_results": {"notes": ["Part of Bi 6p lies far down, among the s bands, which pull its lower mark down to −12.2 eV, and can pull its centre too, which comes out at −4.68 eV, so neither is given as a value.", "The rest of the states lies in shells that aren't named, such as most elements' outer s, or in no orbital, as between the atoms. At the conduction-band bottom it is so large that the named shells are a poor description. Most metals' empty p shells aren't projected on, so their neighbours' counts and shares take in part of that weight.", "The remaining notes are on the crystal's structure and ground state.", "Started from a learned potential's guess instead, DFT relaxes the crystal into another form, with space group R-3 and 22.39 Å³ per atom, which is 13 meV per atom lower.", "Another structure of this formula, one built by analogy with a form of Ag₃SbS₃, in space group P2_1/c, lies 53 meV per atom below the crystal."]}, "run_times": {"this_property": ["Our DFT code, r²SCAN single point with density of states (14 atoms, 4×4×4 k-mesh, 9×9×9 k-mesh for the density of states): 38 s on 16 vCPUs (Intel Xeon)."]}}